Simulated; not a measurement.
{"formula": "TiVWMo", "space_group": "F-43m", "property": "magnetic ground state among collinear orders", "method": {"name": "r²SCAN", "program": "dft", "known_error": "On metals of V to Ni other than oxides and halides in our tests, it told rightly whether a magnet has a net moment or is an antiferromagnet in 82 of 96, made strong magnets' net moments 14% too large on average, and gave moments to 13 of 22 that have no magnetic order. Its competing phases and elements may have used any of our builds. Put on one zero, their energies agreed within 0.13 meV per atom in nine of ten, but about one magnetic run in fifty ended in another state."}, "notes": ["The moments are spins alone, and a site's is that within a sphere whose radius is about 0.4 of its atom's shortest bond.", "The values with spin–orbit coupling rest on a further run, with no atom moved and the spins started along c. All the others leave it out.", "Plain r²SCAN's moments in the antiferromagnetic metals that we tested were about right where the measured ones are large, but 1 to 2 μB too high where those are about 2 μB or less. Plain r²SCAN also gives moments, small or large, to many metals that have no magnetic order."], "caution": "Some of these results are doubtful; see the notes after them.", "values": {"magnetic_order": "antiferromagnetic", "kind_of_order_is_decided_in_this_method": true, "net_moment_μB_per_formula_unit": 0.0, "site_moments_μB": {"Ti": [0.04, -0.04], "V": [1.31, -1.31], "W": [0.12, -0.12], "Mo": [0.07, -0.07]}, "with_spin_orbit": {"sizes_of_spin_moments_μB": {"V": 1.29}}, "without_it_on_the_same_k_points": {"sizes_of_spin_moments_μB": {"V": 1.29}}, "list_of_orders": [{"order": "the ground state's order (spins opposed in half of the V–V pairs at 4.43 Å and all at 6.26 Å)", "energy_meV_per_magnetic_atom": -20}, {"order": "parallel spins", "energy_meV_per_magnetic_atom": 0}, {"order": "spins opposed in 2/3 of the V–V pairs at 4.43 Å and 1/3 at 6.26 Å", "energy_meV_per_magnetic_atom": 28}, {"order": "spins opposed in 2/3 of the V–V pairs at 4.43 Å and none at 6.26 Å (0.8 μB on V)", "energy_meV_per_magnetic_atom": 59}]}, "structure": {"cell": {"a": 6.267}, "sites": [["Ti", "4a", 0, 0, 0], ["V", "4c", 0.25, 0.25, 0.25], ["W", "4b", 0.5, 0.5, 0.5], ["Mo", "4d", 0.75, 0.75, 0.75]], "relaxed_in": "r²SCAN", "starting_structure": "a calculated one from the Alexandria database"}, "ground_state": {"method": "r²SCAN", "program": "dft", "energy_above_hull_meV_per_atom": 30}, "notes_on_the_results": {"notes": ["By their coarse meshes of k-points, the list's energies can be several meV off.", "Spins are opposed in half of the V–V pairs at 4.43 Å and in all at 6.27 Å. The spins form alternating (111) layers, 3.6 Å apart.", "This is the lowest state found from six collinear starts. The list's distances and energies, per V, are from rougher runs with fewer k-points, on the structure relaxed from parallel spins. With the two compared states relaxed and with the full k-points, this state lies 16.4 meV per V below parallel spins. The list leaves out the state without moments, which lies at +64.", "In its magnetic order, a distortion strains the crystal by up to 0.4%, which is averaged out in the structure that is given."]}}